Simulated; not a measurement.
{"formula": "NdPd2As2", "space_group": "I4/mmm", "property": "Bader charges", "method": {"name": "r²SCAN, with Bader's analysis of the density", "program": "our DFT code", "known_error": "In our tests on ten compounds of lanthanides with 4f in the core, our DFT code's charge on the lanthanide was 0.03 to 0.08 e higher than VASP's, and no other element's differed by more."}, "notes": ["A Bader charge is not an oxidation state: in a salt it's usually smaller, and in an alloy it also counts how the atoms share the space.", "Our own script averages the atoms' charges, and gives any maximum of the density on a bond between two like atoms of a non-metal or metalloid to those atoms.", "Electrons between the atoms, as in an electride, count as an atom's unless the density has a maximum there.", "The remaining notes are on the crystal's structure and ground state.", "A real form can lie above another if it is made at high pressure or temperature. DFT can also misrank two forms, as r²SCAN puts rutile above anatase, and hcp Co above bcc.", "Nd is calculated as trivalent, with its 4f electrons held in the core, so their moment and levels are left out. Its PAW file is pslibrary's, regenerated with an added f projector that was set by agreement with VASP."], "caution": "The crystal's structure or ground state is in some doubt; see the notes after the results.", "values": {"mean_charges_e": {"Nd": 1.64, "Pd": -0.36, "As": -0.47}, "mean_basin_volumes_Å3": {"Nd": 20.1, "Pd": 18.2, "As": 19.5}}, "structure": {"cell": {"a": 4.278, "c": 10.432}, "sites": [["Nd", "2a", 0, 0, 0], ["Pd", "4d", 0, 0.5, 0.25], ["As", "4e", 0, 0, 0.3805]], "relaxed_in": "r²SCAN", "starting_structure": "a calculated one from the Materials Project"}, "ground_state": {"method": "r²SCAN", "program": "our DFT code", "energy_above_hull_meV_per_atom": 37, "magnetic_order_without_4f_moments": "none"}, "notes_on_the_results": {"notes": ["The remaining notes are on the crystal's structure and ground state.", "Another structure of this formula, one built by analogy with a form of NdNi₂As₂, in space group P4/nmm, lies 15 meV per atom below the crystal."]}, "run_times": {"this_property": ["Our DFT code, r²SCAN single point with Bader charges (5 atoms, 972 k-points): 18 s on 4 vCPUs (AMD EPYC)."]}}